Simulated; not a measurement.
{"formula": "Sr2GeO4", "space_group": "Pna2_1", "property": "effective masses", "method": {"name": "r²SCAN without spin–orbit coupling or phonons, as the bare bands' conductivity masses, averaged over each edge's carriers at 300 K", "program": "The DFT code and BoltzTraP2 26.3.1", "known_error": "We have no test on bands as narrow as its holes', whose masses depend strongly on the functional, and whose real carriers often hop as small polarons, while in our tests the electrons' masses of 12 semiconductors were 8% off HSE06's."}, "notes": ["A carrier's mass is the harmonic mean over directions.", "The distance to the next band is the least at one k-point, among the states within 0.1 eV of the edge.", "Values are capped at 50 mₑ. A heavier mass is only rough, and the interpolation's noise can make it far too light.", "The remaining notes are on the crystal's structure and ground state.", "The gap in r²SCAN is typically 20 to 30% too narrow, by our tests."], "values": {"electron_mass_mₑ": 0.43, "electron_masses_by_direction_mₑ": {"along b": 0.42, "along c": 0.42, "along a": 0.44}, "electron_density_of_states_mass_mₑ": 0.42, "effective_density_of_conduction_states_at_300_K_per_cm3": 6.8e+18, "conduction_bottom_at": "Γ", "distance_to_the_next_conduction_band_eV": 0.7, "hole_mass_mₑ": 8.3, "hole_masses_by_direction_mₑ": {"along b": 2.9, "along a": "over 50", "along c": "over 50"}, "hole_density_of_states_mass_mₑ": 12, "effective_density_of_valence_states_at_300_K_per_cm3": 1.1e+21, "valence_top_at": "Γ", "distance_to_the_next_valence_band_eV": 0.0}, "structure": {"cell": {"a": 14.306, "b": 5.877, "c": 9.936}, "sites": [["Sr", "4a", 0.0442, 0.2237, 0], ["Sr", "4a", 0.1209, 0.203, 0.3672], ["Sr", "4a", 0.1286, 0.728, 0.7721], ["Sr", "4a", 0.2035, 0.7088, 0.142], ["Ge", "4a", 0.0207, 0.2723, 0.6536], ["Ge", "4a", 0.2355, 0.7188, 0.486], ["O", "4a", 0.005, 0.0458, 0.7651], ["O", "4a", 0.0301, 0.4782, 0.2221], ["O", "4a", 0.0433, 0.7865, 0.0051], ["O", "4a", 0.1232, 0.82, 0.5186], ["O", "4a", 0.1364, 0.3313, 0.6134], ["O", "4a", 0.2025, 0.1444, 0.135], ["O", "4a", 0.2038, 0.4652, 0.9305], ["O", "4a", 0.2478, 0.5074, 0.3624]], "relaxed_in": "r²SCAN", "starting_structure": "a calculated one from the Materials Project"}, "ground_state": {"method": "r²SCAN", "program": "dft", "energy_above_hull_meV_per_atom": 0, "magnetic_order": "none"}, "notes_on_the_results": {"notes": ["Holes, whose edge lies at Γ: 2.92 mₑ along b, 72 along a and 160 along c, with a harmonic mean of 8.28. Their density-of-states mass, with all bands and valleys, is 12.5 mₑ. At the edge's own wavevector, the next band lies 0.01 eV lower. Among the states within 0.1 eV of the edge, that vertical distance falls to zero."]}, "run_times": {"this_property": ["r²SCAN single point with band energies, 7 runs (56 atoms, 12 k-points): from 17 s (bands at 1 k-point) to 4.3 min (bands at 320 k-points) on 16 vCPUs (AMD EPYC), summing to 14 min.", "BoltzTraP2, band interpolation and Boltzmann transport (56 atoms, 19 bands, 244 irreducible k-points): 11 s on 4 vCPUs (AMD EPYC).", "Together these used 3.8 vCPU-hours."]}}